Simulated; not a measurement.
{"formula": "TlMo2O2Cl7", "space_group": "Pmmn", "property": "band gap", "method": {"name": "HSE06, without phonons or spin–orbit coupling", "program": "dft", "known_error": "In our one test on a magnet of a 4d or 5d metal HSE06's gap was about 2 eV wider than the measured one, and in 44 magnetic insulators of 3d metals it missed by 0.7 eV on average."}, "notes": ["Those differ slightly, which adds to the error of any difference between the runs, and can by itself fail a check.", "Whether the gap is direct is judged in the zone of the magnetic cell, which is twice as large as the crystal's primitive cell and folds its bands.", "Spin–orbit coupling, which is left out, may narrow this gap.", "In our tests on 202 insulators with thallium, it took 0.15 eV off the gap in the median, and up to 1.0.", "An atomic sphere holds only a third to three quarters of a 4d or 5d ion's spin.", "The remaining notes are on the crystal's structure and ground state.", "r²SCAN+U+rVV10 can choose the wrong magnetic order, or give one to a crystal that really has none.", "A U can give moments to a compound with one d electron that really has none, as it does the metal SrVO₃, and VO₂, whose ions really pair."], "caution": "The crystal's structure or ground state is in some doubt; see the notes after the results.", "structure": {"origin_choice": 2, "cell": {"a": 6.894, "b": 9.517, "c": 8.813}, "sites": [["Tl", "2a", 0.25, 0.25, 0.0502], ["Mo", "4e", 0.25, 0.5659, 0.6777], ["O", "4e", 0.25, 0.0075, 0.5076], ["Cl", "2b", 0.25, 0.75, 0.9076], ["Cl", "4f", 0.5097, 0.25, 0.3996], ["Cl", "8g", 0.0085, 0.0559, 0.8061]], "relaxed_in": "r²SCAN+U+rVV10 (U = 2.7 eV on Mo)", "starting_structure": "a calculated one from the Materials Project"}, "values": {"band_gap_eV": 2.48, "gap_type": "direct", "least_direct_gap_eV": 2.48, "band_gap_with_spin_orbit_eV": null, "sizes_of_the_largest_moments_within_atomic_spheres_μB": {"Mo": 0.38}}, "ground_state": {"method": "r²SCAN+U+rVV10", "program": "dft", "energy_above_hull_meV_per_atom": 34, "band_gap_eV": 2.32, "band_gap_with_spin_orbit_eV": 2.31, "magnetic_order": "antiferromagnetic"}, "notes_on_the_results": {"notes": ["HSE06 with spin–orbit coupling isn't set up here for magnets. The change that the coupling makes in r²SCAN+U+rVV10 would leave a gap of 2.47 eV, but what it does to this partly filled shell there needn't hold in HSE06.", "The remaining notes are on the crystal's structure and ground state.", "The gap in r²SCAN+U+rVV10 may be too narrow, but a U on Mo or W can also open a gap in a crystal that is really a metal."]}, "run_times": {"this_property": ["HSE06 single point with band energies (48 atoms, 4 k-points, bands at 5 k-points, spin-polarised): 2.2 min on 32 vCPUs (AMD EPYC).", "PBEsol+U single point, 2 runs (48 atoms, 4 k-points, spin-polarised): 37 to 43 s each on 4 vCPUs (AMD EPYC).", "PBEsol+U search for the lowest filling of the orbitals (48 atoms, 4 k-points, spin-polarised, light settings): 83 s on 4 vCPUs (AMD EPYC).", "HSE06 single point with band energies (48 atoms, 4 k-points, bands at 5 k-points, spin-polarised): 38 min on 32 vCPUs (AMD EPYC).", "Together these used 22 vCPU-hours."]}}